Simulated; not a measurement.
{"formula": "Sm(SeO3)Cl", "space_group": "Pnma", "property": "point defect", "of": {"defect": "Ce on Sm's site"}, "method": {"name": "r²SCAN supercell at one k-point, searched from several starting structures in PBEsol, corrected for its size, and set against HSE06's band edges", "program": "VASP 6.6.1, with our DFT code for the band edges and the permittivity, and pydefect 0.10.1 for the correction", "known_error": "Levels of a 4f shell weren't checked against measurement, but in r²SCAN Eu's lay 1.1 and 2.9 eV nearer the valence band, in two crystals, than an empirical model of spectra puts them; formation energies were 0.5 eV off for Schottky and Frenkel pairs, nearly all in halides, and a like calculation of neutral oxygen vacancies was 0.8 eV off."}, "notes": ["Charges from +1 to −3 were calculated, in a supercell of 48 atoms whose images lie 10.2 Å apart. There, at one mean-value k-point, away from Γ, VASP relaxed 22 defect structures with PBEsol, and then, with r²SCAN, the best at each charge that the defect held. A relaxation stops, often at its first step in the second functional, once it is predicted to gain under 4 meV more in the first or 8 meV in the second, and that gain is counted. One that runs out of steps may have up to 50 meV left. The size correction (after Kumagai and Oba) uses a static permittivity of 7.7 to 9.0 by axis.", "Aligned by the mean electrostatic potential, HSE06's valence-band top lies 0.59 eV below r²SCAN's, and its conduction-band bottom 0.44 eV above r²SCAN's, whose gap is 5.01 eV with the supercell's settings. The 4f electrons of Sm are held in the core, so any band edge, level or trapping that they would bring is left out. Unless it is said below, a deep level stays put while those edges move, so its depth changes by that edge's shift.", "Where Ce has a partly filled d or f shell, its levels are less sure, since r²SCAN misplaces such a shell. Spin–orbit coupling is left out, though it is strong in the f shell of Ce.", "The remaining notes are on the crystal's structure and ground state.", "Sm is calculated as trivalent, with its 4f electrons held in the core, so their moment and levels are left out. Its PAW file is pslibrary's, regenerated with an added f projector that was set by agreement with VASP.", "Sm's empty 4f level may really lie below the conduction band, and narrow the gap.", "The gap in r²SCAN is usually too narrow, unless a real 4f level lies inside it."], "caution": "Some of these results are doubtful; see the notes after them.", "structure": {"cell": {"a": 7.38, "b": 7.104, "c": 8.974}, "sites": [["Sm", "4c", 0.1087, 0.25, 0.0382], ["Se", "4c", 0.213, 0.25, 0.6308], ["Cl", "4c", 0.4438, 0.25, 0.1823], ["O", "4c", 0.2519, 0.25, 0.8145], ["O", "8d", 0.143, 0.5754, 0.0688]], "relaxed_in": "r²SCAN", "starting_structure": "a calculated one from the Materials Project"}, "values": {"host_band_gap_eV": 6.04, "stable_charges": [1, 0, -2, -3], "transition_levels": [{"charges": "+1/0", "above_valence_band_eV": 2.25, "below_conduction_band_eV": 3.8}, {"charges": "0/-2", "above_valence_band_eV": 4.72, "below_conduction_band_eV": 1.32}, {"charges": "-2/-3", "above_valence_band_eV": 4.77, "below_conduction_band_eV": 1.27}], "formation_energy_with_fermi_level_at_valence_band_top_eV": {"+1": -1.51, "0": 0.73, "-1": 5.61, "-2": 10.18, "-3": 14.94}, "formation_energy_with_fermi_level_in_mid_gap_eV": 0.73, "growth_for_these_energies": {"chemical_potentials_from_elements_at_0_K_eV": {"Ce": -8.25, "Sm": -7.66}, "in_equilibrium_with": ["elemental Se", "solid CeO₂ from the Materials Project", "solid Sm₃O₂(SeO₃)₂Cl from OQMD", "solid Sm₂O(SeO₃)₂ from OQMD"]}, "unpaired_electrons_outside_4f_shells": {"+1": 0, "0": 1, "-2": 1, "-3": 0}, "capture_of_a_carrier": {"charge_before": 1, "captures": "electron", "zero_phonon_line_eV": 3.8, "relaxation_energy_eV": 0.91, "mean_phonon_energy_meV": 72, "huang_rhys_factor": 12.6, "classical_barrier_to_nonradiative_capture_eV": 2.28, "emission_peak_if_radiative_eV": 2.89, "emission_width_at_300_K_eV": 0.64}}, "ground_state": {"method": "r²SCAN", "program": "our DFT code", "energy_above_hull_meV_per_atom": 0, "magnetic_order_without_4f_moments": "none"}, "notes_on_the_results": {"notes": ["The level (0/−2) takes more than one electron at once (negative U), and there the charge −1 lies 0.15 eV higher.", "At a charge of +1, it has 5 O at 2.19 to 2.40 Å and 2 Cl at 2.74 Å, where Sm had 5 O at 2.27 to 2.43 Å and 2 Cl at 2.79 Å. At a charge of 0, with one unpaired electron and 97% of the atoms' spin on one Ce, it has 5 O at 2.31 to 2.52 Å and 2 Cl at 2.83 Å, where Sm had 5 O at 2.27 to 2.43 Å and 2 Cl at 2.79 Å. At a charge of −2, with one unpaired electron and 96% of the atoms' spin on one Ce, it has 5 O at 2.03 to 2.61 Å and 2 Cl at 2.87 to 2.90 Å, where Sm had 5 O at 2.27 to 2.43 Å and 2 Cl at 2.79 Å, and one Se atom has moved 0.8 Å away from the defect's site. At a charge of −3, it has 3 O at 1.99 to 2.42 Å and 1 Cl at 2.98 Å, where Sm had 5 O at 2.27 to 2.43 Å and 2 Cl at 2.79 Å (of which 1 Cl is now 3.01 Å away and 2 O are now 2.62 to 2.86 Å away), and lies 0.5 Å off the site, and 2 O atoms have moved 1.5 to 1.7 Å off their sites.", "By these energies the crystal can't form from Cl₂ and O₂ at 1000 K and 1 bar (−1.20 eV for Cl and −1.10 eV for O), so the growth that needs the least of those gases is taken, whether or not it is the best. The competing phases have Sm only as trivalent, so a real phase with another valence could raise the defect's least cost.", "At a charge of +1 the defect can capture an electron from the conduction-band bottom, which frees 3.80 eV. The atoms then move, by 2.2 amu^½ Å in mass-weighted distance, and give 0.91 eV to phonons, so the emission peaks at 2.89 eV. Of that relaxation, 0.38 eV is the correction for the cell's size, mostly for the ions' polarisation beyond it. The motion and its forces are only those within the cell. By the forces that set off that motion, the phonons' mean energy is 72 meV, and so the Huang–Rhys factor is 13. That makes the band 0.60 eV wide at half its height in the cold, and 0.64 eV at 300 K. The two states' parabolas cross 2.3 eV up, which is the classical barrier to capture without light. Any error in HSE06's gap passes into these energies. Stiff modes rule the phonons' mean energy, so the Huang–Rhys factor is a lower bound. This isn't the light of a transition within Ce's own d or f shells, which wasn't calculated. The electron is taken from its band's edge, though by this method it first traps itself in this crystal, by 1.70 eV, which would lower the zero-phonon line by as much. In our tests in GaN, this method's emission peaks were 0.15 to 0.9 eV too low.", "With the Fermi level less than 1.51 eV above the valence-band top, or less than 1.06 eV below the conduction-band bottom, its energy is below zero, so it would form until it had pushed the Fermi level back.", "The size correction reaches 1.5 eV, so the energy at a charge of −3 is less sure. By this method, the last electron at a charge of −2 and −3 is bound hardly more deeply, if at all, than one that traps itself in the perfect crystal, which gains 1.70 eV with its self-interaction avoided. So it may belong or pass to the host, and those charges may not be stable. Only the nearest neighbours are listed, so longer bonds may be left out. HSE06 often makes so wide a gap too narrow, by a few tenths of an eV or, in the widest, by over 2 eV, so levels may lie further from one edge or both than is given, and one just inside the true gap may be missed. The edges' error also passes into the formation energies of charged states, and of those with a shallow or localised carrier."]}, "run_times": {"this_property": ["Our DFT code, r²SCAN single point (24 atoms, 24 k-points): 25 s on 4 vCPUs (Intel Xeon).", "Our DFT code, HSE06 single point with band energies (24 atoms, 3×3×3 k-mesh, bands at 3 k-points): 4.9 min on 16 vCPUs (Intel Xeon).", "Our DFT code, r²SCAN single point with band energies (24 atoms, 54 k-points, bands at 4 k-points): 47 s on 4 vCPUs (Intel Xeon).", "Our DFT code, r²SCAN DFPT Γ-point phonons, permittivity and Born charges with their ground state (24 atoms, 24 k-points, 32-point k-mesh for the field's response in a reduced basis): 9.6 min on 16 vCPUs (AMD EPYC).", "pydefect, finite-size charge corrections, 25 runs: 1 to 4 s each on 4 vCPUs (AMD EPYC), summing to 58 s.", "Its runs, timed or not, include those on the perfect crystal, and any on an element, but not those behind its hull of competing phases."]}}